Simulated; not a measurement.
{"material": "Ag(111) on CaMoO₄(112) (scheelite structure)", "family": "metal films on oxides and halides", "design": {"metal": "Ag(111)", "substrate": "CaMoO4(112)"}, "interface": "Ag(111) on CaMoO₄(112) (scheelite structure)", "metal_structure": "fcc", "model": "A clean film on a clean face, at 0 K. It is strained to a common cell with at least six of its atoms to a layer, and never to a smaller one or a multiple of that, even where the two lattices match, so it usually meets the face at many different sites. The work of adhesion is the work to part them, or twice the metal's surface energy if that is less. The contact angle follows from it by the Young–Dupré equation.", "method": "r²SCAN+rVV10 with PAW at 450 eV, in the DFT code. The learned potential PET-MAD searched for the face's reconstruction and the film's placing, and DFT relaxed the lowest that it found, with the ceramic's lower half held and the film's outer layers rigid. There is no dipole correction. Each material's crystal and surface energy, and an insulator's band edges, were calculated once beforehand, and aren't among this design's timed runs.", "check_against_measurements": {"summary": "The work of adhesion was compared with published wetting, mostly read at second hand (Harding 1970, Ogino 1973, Li 1992, Gladkikh 2015, and others). Nearly all is of liquid drops, whose works were divided by 0.78, the median ratio of the liquids' measured tensions to the calculated surface energies. On 46 pairs, changes were 0.73 J/m² off, against 0.84 for predicting none, but changes of substrate alone were no better than predicting none, and Fe, Co and Ni on silica came out about 1 J/m² too low. So the least change is supported only for a change of metal. A single contact angle, fitted to all pairs, does better, at 0.60. Pairs that reacted in the laboratory were left out, though some are allowed here, such as Ti on MgO. The angle was not scored, and the height and the barrier are unchecked. Three pairs that were found later, on Y₂O₃ and BaTiO₃, were missed by 0.4 to 0.6 J/m², and leave those figures nearly as they are. Only 16 of the listed crystals were compared, so the rest are unchecked, as are films of Sb, Bi and compounds.", "properties": {"work of adhesion": {"bar": "missed, with an error in a change of 0.73 J/m² where at most 0.45 was allowed, and 73% of signs right where 80% were needed", "least_change_taken_as_resolved": "0.8 J/m²"}}, "failed": {"a work of adhesion's change between two substrates": "an error in a change of 0.68 J/m², against a bar of 0.45 and 0.60 for predicting no change"}}, "warnings": ["A barrier below about 1 eV may be no barrier at all, since r²SCAN's Fermi level stops near its own conduction edge, which lies up to 0.8 eV below HSE06's.", "There is no Hubbard U, and no spin unless the metal is a magnet, so electrons that pass to the oxide's cations are poorly described."], "work_of_adhesion_J_per_m2": 0.53, "work_to_part_J_per_m2": 0.53, "work_to_part_before_sides_relax_J_per_m2": 0.6, "work_to_part_by_PET_MAD_J_per_m2": 0.31, "given_back_as_sides_relax_J_per_m2": {"film": 0.02, "ceramic": 0.05}, "contact_angle_degrees": 125, "metal_surface_energy_J_per_m2": 1.24, "ceramic_surface_energy_mean_of_both_faces_J_per_m2": 0.8, "first_layer_above_highest_ceramic_atom_angstrom": 1.8, "first_layer_to_nearest_ceramic_atom": {"Ag–O": {"least_angstrom": 2.34, "mean_angstrom": 2.97, "film_atoms": 14, "film_atoms_near_the_least": 4, "near_means_within_angstrom": 0.35}, "Ag–Ca": {"least_angstrom": 3.49, "mean_angstrom": 4.08, "film_atoms": 14, "film_atoms_near_the_least": 6, "near_means_within_angstrom": 0.35}, "Ag–Mo": {"least_angstrom": 3.52, "mean_angstrom": 4.12, "film_atoms": 14, "film_atoms_near_the_least": 4, "near_means_within_angstrom": 0.35}}, "in_the_top_angstrom_of_a_cell_of_the_bare_face": "2 O", "area_angstrom2": 99.2, "film_principal_strains": [0.0214, -0.0351], "angle_as_laid_between_film_shortest_in_plane_bond_and_face_shortest_repeat_degrees": 10.3, "k_mesh": [4, 2, 1], "electron_barrier_with_HSE06_edges_eV": 0.78, "ceramic_HSE06_gap_on_its_mesh_eV": 4.86, "barrier_range_over_the_middle_atoms_eV": 0.54, "barrier_definition": "The bulk's HSE06 conduction edge, lined up on the electrostatic potential at the slab's middle atoms, less the slab's r²SCAN+rVV10 Fermi level. The range is the span of those atoms' line-ups. That span is between single sites of a thin, relaxed slab, and isn't the mean's error. In 173 test designs the innermost atoms alone moved the mean by at most about 0.25 eV.", "bulk_HSE06_and_r2SCAN_edges_seconds_on_16_CPUs": 61, "crystals": ["CaMoO₄ is indexed in I41/a, with a = 5.202 Å, c = 11.306 Å, as DFT relaxed it. It started from the Crystallography Open Database's entry 1570754, which PET-MAD relaxed first."], "structure_relaxed_by_PET_MAD": {"cell_angstrom": [[-7.357, 0.0, 0.0], [0.0, -13.488, 0.0], [0.0, 0.0, 29.606]], "elements": ["O", "O", "O", "O", "O", "O", "O", "O", "Ca", "Ca", "Ca", "Ca", "Mo", "Mo", "Mo", "Mo", "O", "O", "O", "O", "O", "O", "O", "O", "O", "O", "O", "O", "O", "O", "O", "O", "Ca", "Ca", "Ca", "Ca", "Mo", "Mo", "Mo", "Mo", "O", "O", "O", "O", "O", "O", "O", "O", "O", "O", "O", "O", "O", "O", "O", "O", "Ca", "Ca", "Ca", "Ca", "Mo", "Mo", "Mo", "Mo", "O", "O", "O", "O", "O", "O", "O", "O", "Ag", "Ag", "Ag", "Ag", "Ag", "Ag", "Ag", "Ag", "Ag", "Ag", "Ag", "Ag", "Ag", "Ag", "Ag", "Ag", "Ag", "Ag", "Ag", "Ag", "Ag", "Ag", "Ag", "Ag", "Ag", "Ag", "Ag", "Ag", "Ag", "Ag", "Ag", "Ag", "Ag", "Ag", "Ag", "Ag", "Ag", "Ag", "Ag", "Ag", "Ag", "Ag", "Ag", "Ag", "Ag", "Ag", "Ag", "Ag", "Ag", "Ag", "Ag", "Ag", "Ag", "Ag", "Ag", "Ag"], "positions_angstrom": [[-1.695, -0.825, 5.5], [-1.695, -7.569, 5.5], [-1.399, -4.53, 6.372], [-1.399, -11.275, 6.372], [-6.949, -2.342, 6.59], [-6.949, -9.086, 6.59], [-5.829, -4.943, 6.787], [-5.829, -11.687, 6.787], [-5.646, -0.516, 7.315], [-5.646, -7.26, 7.315], [-3.587, -4.119, 7.288], [-3.587, -10.863, 7.288], [-1.885, -0.638, 7.173], [-1.885, -7.382, 7.173], [-7.3, -3.962, 7.171], [-7.3, -10.707, 7.171], [-3.403, -6.41, 7.366], [-3.403, -13.154, 7.366], [-2.314, -2.236, 7.869], [-2.314, -8.981, 7.869], [-0.401, -13.444, 7.966], [-0.401, -6.7, 7.966], [-5.136, -2.64, 8.541], [-5.136, -9.384, 8.541], [-0.275, -3.972, 8.938], [-0.275, -10.716, 8.938], [-5.15, -6.634, 9.483], [-5.15, -13.378, 9.483], [-3.348, -4.417, 9.581], [-3.348, -11.161, 9.581], [-2.224, -0.264, 10.025], [-2.224, -7.008, 10.025], [-1.839, -2.646, 10.274], [-1.839, -9.391, 10.274], [0.0, -6.019, 10.274], [0.0, -12.763, 10.274], [-5.518, -2.646, 10.274], [-5.518, -9.391, 10.274], [-3.678, -6.019, 10.274], [-3.678, -12.763, 10.274], [-6.948, -1.641, 10.6], [-6.946, -8.385, 10.604], [-5.86, -4.231, 11.017], [-5.859, -10.974, 11.022], [-4.056, -2.052, 11.107], [-4.059, -8.797, 11.11], [-1.533, -4.668, 11.669], [-1.516, -11.416, 11.664], [-4.045, -6.024, 12.023], [-4.04, -12.768, 12.024], [-1.424, -1.945, 12.613], [-1.428, -8.684, 12.594], [-6.89, -6.427, 12.789], [-6.884, -13.17, 12.791], [-5.802, -2.235, 13.292], [-5.804, -8.972, 13.322], [-5.552, -4.543, 13.305], [-5.555, -11.283, 13.315], [-3.574, -1.349, 13.275], [-3.572, -8.1, 13.28], [-1.874, -4.667, 13.42], [-1.866, -11.423, 13.413], [-7.319, -1.287, 13.414], [-7.33, -8.031, 13.41], [-3.34, -3.679, 13.784], [-3.336, -10.441, 13.757], [-2.234, -6.282, 14.016], [-2.209, -13.044, 14.009], [-0.415, -4.09, 14.24], [-0.422, -10.821, 14.248], [-0.312, -7.893, 15.116], [-0.246, -1.161, 15.133], [-8.071, -2.69, 16.991], [-12.766, -1.68, 16.954], [-10.186, -0.708, 16.964], [-8.597, -5.519, 16.982], [-5.944, -4.578, 16.973], [-10.71, -3.603, 16.899], [-9.137, -8.432, 17.002], [-6.439, -7.435, 17.056], [-11.215, -6.495, 16.898], [-9.656, -11.31, 17.006], [-7.0, -10.384, 16.912], [-11.739, -9.394, 16.912], [-7.534, -13.194, 17.019], [-12.255, -12.277, 16.921], [-9.697, -2.285, 19.343], [-7.07, -1.323, 19.358], [-11.806, -0.35, 19.366], [-10.23, -5.168, 19.342], [-7.595, -4.207, 19.361], [-12.324, -3.24, 19.362], [-10.751, -8.06, 19.342], [-8.126, -7.094, 19.374], [-12.848, -6.138, 19.38], [-11.276, -10.951, 19.374], [-8.64, -9.986, 19.355], [-6.021, -9.038, 19.351], [-9.171, -12.887, 19.371], [-6.545, -11.912, 19.353], [-11.339, -1.926, 21.753], [-8.712, -0.963, 21.753], [-6.084, 0.001, 21.753], [-11.865, -4.817, 21.753], [-9.237, -3.853, 21.753], [-6.61, -2.89, 21.753], [-12.39, -7.707, 21.753], [-9.763, -6.744, 21.753], [-7.135, -5.78, 21.753], [-12.916, -10.598, 21.753], [-10.288, -9.634, 21.753], [-7.661, -8.67, 21.753], [-10.814, -12.524, 21.753], [-8.186, -11.561, 21.753], [-8.186, -2.569, 24.106], [-12.916, -1.605, 24.106], [-10.288, -0.642, 24.106], [-8.712, -5.459, 24.106], [-6.084, -4.496, 24.106], [-10.814, -3.532, 24.106], [-9.237, -8.349, 24.106], [-6.61, -7.386, 24.106], [-11.339, -6.422, 24.106], [-9.763, -11.24, 24.106], [-7.135, -10.276, 24.106], [-11.865, -9.313, 24.106], [-7.661, -13.167, 24.106], [-12.39, -12.203, 24.106]]}, "structure_relaxed_by_DFT": {"cell_angstrom": [[-7.357, 0.0, 0.0], [0.0, -13.488, 0.0], [0.0, 0.0, 29.606]], "elements": ["O", "O", "O", "O", "O", "O", "O", "O", "Ca", "Ca", "Ca", "Ca", "Mo", "Mo", "Mo", "Mo", "O", "O", "O", "O", "O", "O", "O", "O", "O", "O", "O", "O", "O", "O", "O", "O", "Ca", "Ca", "Ca", "Ca", "Mo", "Mo", "Mo", "Mo", "O", "O", "O", "O", "O", "O", "O", "O", "O", "O", "O", "O", "O", "O", "O", "O", "Ca", "Ca", "Ca", "Ca", "Mo", "Mo", "Mo", "Mo", "O", "O", "O", "O", "O", "O", "O", "O", "Ag", "Ag", "Ag", "Ag", "Ag", "Ag", "Ag", "Ag", "Ag", "Ag", "Ag", "Ag", "Ag", "Ag", "Ag", "Ag", "Ag", "Ag", "Ag", "Ag", "Ag", "Ag", "Ag", "Ag", "Ag", "Ag", "Ag", "Ag", "Ag", "Ag", "Ag", "Ag", "Ag", "Ag", "Ag", "Ag", "Ag", "Ag", "Ag", "Ag", "Ag", "Ag", "Ag", "Ag", "Ag", "Ag", "Ag", "Ag", "Ag", "Ag", "Ag", "Ag", "Ag", "Ag", "Ag", "Ag"], "positions_angstrom": [[-1.695, -0.825, 5.5], [-1.695, -7.569, 5.5], [-1.399, -4.53, 6.372], [-1.399, -11.275, 6.372], [-6.949, -2.342, 6.59], [-6.949, -9.086, 6.59], [-5.829, -4.943, 6.787], [-5.829, -11.687, 6.787], [-5.646, -0.516, 7.315], [-5.646, -7.26, 7.315], [-3.587, -4.119, 7.288], [-3.587, -10.863, 7.288], [-1.885, -0.638, 7.173], [-1.885, -7.382, 7.173], [-7.3, -3.962, 7.171], [-7.3, -10.707, 7.171], [-3.403, -6.41, 7.366], [-3.403, -13.154, 7.366], [-2.314, -2.236, 7.869], [-2.314, -8.981, 7.869], [-0.401, -13.444, 7.966], [-0.401, -6.7, 7.966], [-5.136, -2.64, 8.541], [-5.136, -9.384, 8.541], [-0.275, -3.972, 8.938], [-0.275, -10.716, 8.938], [-5.15, -6.634, 9.483], [-5.15, -13.378, 9.483], [-3.348, -4.417, 9.581], [-3.348, -11.161, 9.581], [-2.224, -0.264, 10.025], [-2.224, -7.008, 10.025], [-1.839, -2.646, 10.274], [-1.839, -9.391, 10.274], [0.0, -6.019, 10.274], [0.0, -12.763, 10.274], [-5.518, -2.646, 10.274], [-5.518, -9.391, 10.274], [-3.678, -6.019, 10.274], [-3.678, -12.763, 10.274], [-6.959, -1.646, 10.563], [-6.958, -8.389, 10.571], [-5.837, -4.244, 10.98], [-5.837, -10.987, 10.983], [-4.056, -2.024, 11.073], [-4.06, -8.768, 11.078], [-1.545, -4.688, 11.582], [-1.536, -11.438, 11.58], [-4.042, -6.018, 12.012], [-4.037, -12.762, 12.013], [-1.463, -1.958, 12.534], [-1.474, -8.699, 12.509], [-6.89, -6.437, 12.68], [-6.879, -13.18, 12.672], [-5.813, -2.279, 13.145], [-5.814, -9.017, 13.174], [-5.573, -4.577, 13.348], [-5.569, -11.316, 13.352], [-3.578, -1.385, 13.309], [-3.582, -8.13, 13.315], [-1.887, -4.686, 13.342], [-1.88, -11.442, 13.339], [-7.318, -1.308, 13.287], [-7.334, -8.06, 13.278], [-3.353, -3.706, 13.72], [-3.346, -10.464, 13.701], [-2.212, -6.302, 13.947], [-2.185, -13.064, 13.944], [-0.44, -4.086, 14.159], [-0.437, -10.824, 14.156], [-0.281, -7.931, 14.976], [-0.194, -1.167, 14.998], [-8.038, -2.681, 16.839], [-12.73, -1.657, 16.791], [-10.155, -0.683, 16.778], [-8.558, -5.5, 16.824], [-5.905, -4.559, 16.818], [-10.679, -3.573, 16.722], [-9.124, -8.415, 16.841], [-6.385, -7.397, 16.874], [-11.174, -6.468, 16.716], [-9.635, -11.28, 16.833], [-6.974, -10.35, 16.778], [-11.72, -9.371, 16.753], [-7.508, -13.154, 16.86], [-12.232, -12.255, 16.76], [-9.69, -2.269, 19.134], [-7.057, -1.308, 19.154], [-11.796, -0.331, 19.161], [-10.221, -5.15, 19.131], [-7.583, -4.194, 19.165], [-12.316, -3.223, 19.16], [-10.746, -8.041, 19.141], [-8.112, -7.081, 19.163], [-12.835, -6.12, 19.181], [-11.271, -10.935, 19.167], [-8.637, -9.971, 19.155], [-6.016, -9.021, 19.156], [-9.169, -12.874, 19.158], [-6.535, -11.9, 19.161], [-11.344, -1.921, 21.506], [-8.717, -0.957, 21.506], [-6.089, 0.006, 21.506], [-11.87, -4.811, 21.506], [-9.242, -3.848, 21.506], [-6.615, -2.884, 21.506], [-12.395, -7.702, 21.506], [-9.768, -6.738, 21.506], [-7.14, -5.774, 21.506], [-12.921, -10.592, 21.506], [-10.293, -9.628, 21.506], [-7.666, -8.665, 21.506], [-10.819, -12.519, 21.506], [-8.191, -11.555, 21.506], [-8.191, -2.563, 23.858], [-12.921, -1.6, 23.858], [-10.293, -0.636, 23.858], [-8.717, -5.453, 23.858], [-6.089, -4.49, 23.858], [-10.819, -3.526, 23.858], [-9.242, -8.344, 23.858], [-6.615, -7.38, 23.858], [-11.344, -6.417, 23.858], [-9.768, -11.234, 23.858], [-7.14, -10.271, 23.858], [-11.87, -9.307, 23.858], [-7.666, -13.161, 23.858], [-12.395, -12.198, 23.858]]}, "run_times": ["search of a film's placings with PET-MAD (128 atoms): 137 s on 16 vCPUs (Intel Xeon).", "r²SCAN+rVV10 relaxation of a slab, 5 runs (56 to 128 atoms): 56 to 462 s each on 16 vCPUs (AMD EPYC).", "r²SCAN+rVV10 levels of a slab (128 atoms): 132 s on 16 vCPUs (Intel Xeon)."]}